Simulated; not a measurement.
{"formula": "CaV(AsO4)2", "space_group": "C2/m", "property": "band gap and magnetic moments under pressure", "method": {"name": "r²SCAN+U (U = 1 eV on V), from cells of slightly less and more volume with the shape and atoms relaxed, at 0 K", "program": "dft", "known_error": "In our tests of r²SCAN on nine mostly stiff crystals without moments, the gap's dE/d ln V was on average 1.0 eV from the measured one and its dE/dP 7 meV per GPa, though a soft crystal's error per GPa can be many times that, and those tests say nothing of a magnet's slopes."}, "notes": ["The remaining notes are on the crystal's structure and ground state.", "r²SCAN+U can choose the wrong magnetic order, or give one to a crystal that really has none.", "A U can give moments to a compound with one d electron that really has none, as it does the metal SrVO₃, and VO₂, whose ions really pair."], "caution": "Some of these results are doubtful; see the notes after them.", "values": {"gap_slope_with_pressure_meV_per_GPa": -8.2, "gap_slope_with_log_volume_eV": 0.5, "least_direct_gap_slope_with_log_volume_eV": -0.09, "log_moment_slope_with_log_volume": 0.19, "hydrostatic_bulk_modulus_GPa": 60.7}, "structure": {"cell": {"a": 7.975, "b": 5.482, "c": 7.028, "beta": 92.34}, "sites": [["Ca", "2a", 0, 0, 0], ["V", "2c", 0, 0, 0.5], ["As", "4i", 0.3671, 0, 0.7253], ["O", "4i", 0.2302, 0, 0.5328], ["O", "4i", 0.2872, 0, 0.9373], ["O", "8j", 0.0147, 0.2426, 0.2936]], "relaxed_in": "r²SCAN+U (U = 1 eV on V)", "starting_structure": "a calculated one from the Alexandria database"}, "ground_state": {"method": "r²SCAN+U", "program": "dft", "energy_above_hull_meV_per_atom": 42, "band_gap_eV": 1.55, "magnetic_order": "antiferromagnetic"}, "notes_on_the_results": {"notes": ["With 2% less and more volume (steps of 0.02 in ln V), and the shape and atoms relaxed, in the same magnetic order, the pressure changes by +1.28 and −1.14 GPa, which is a bulk modulus of 60.7 GPa. Each 1% of volume changes a by 0.53%, b by 0.06% and c by 0.40%, and the angles too.", "The r²SCAN+U gap changes by −10 meV when squeezed and by +10 meV when stretched, so dE/d ln V is 0.50 eV and dE/dP is −8.2 meV per GPa.", "The least direct gap changes by +2 meV when squeezed and by −2 meV when stretched, so its dE/d ln V is −0.09 eV and its dE/dP is 1.5 meV per GPa.", "The integral of the spin density's size, which is 0.10 μB per atom, changes by −0.39% when squeezed and by +0.39% when stretched, so d ln m/d ln V is 0.19.", "A slope of under 1 eV in the volume is within the method's error, so even its sign is unsure."]}, "run_times": {"this_property": ["r²SCAN+U relaxation in a fixed cell, 9 runs (24 atoms, 160 k-points, spin-polarised): from 43 s (2 steps) to 1.8 min (6 steps) on 16 vCPUs (AMD EPYC), summing to 12 min.", "r²SCAN+U single point with band energies, 3 runs (24 atoms, 160 k-points, bands at 86 k-points, spin-polarised): 43 to 51 s each on 16 vCPUs (AMD EPYC), summing to 2.4 min.", "Together these used 3.9 vCPU-hours."]}}